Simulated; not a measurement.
{"formula": "SrCr2O4", "space_group": "Pmmn", "property": "lattice thermal conductivity", "of": {"temperature_K": 300}, "method": {"name": "the phonons' Boltzmann equation with three-phonon, four-phonon and isotope scattering but none by spins, and wave-like tunnelling between branches, on forces from r²SCAN+U", "program": "The DFT code, phono3py 4.13 and FourPhonon 1.3, with our own scripts for the force constants", "known_error": "In our test of r²SCAN near 300 K on 44 crystals that are bonded in three dimensions, it lay typically 13% above single crystals' measured values and 50% above polycrystals', and one in ten was off by a factor of 2. None of those was a metal or a magnet, or held hydrogen."}, "notes": ["The crystal is taken as perfectly ordered, and any mixing of its elements on one kind of site, as in a solid solution, would usually lower the conductivity, and greatly if their masses differ widely.", "The conductivity is a mean over directions, for the perfect lattice as it is at 0 K, whether or not that survives to this temperature.", "The force constants were fitted to the forces in 50 randomly displaced supercells, with Born charges found by perturbation theory with PBEsol+U, on the crystal as relaxed in that, with a U of 2.8 eV on Cr.", "The strongest bonds set the cubic forces' share, which says little of a loosely held atom.", "The carriers' medians are weighted by the heat that each mode carries, and that of the free path needn't be the product of the other two. These medians follow whichever modes still carry the heat, so more scattering can raise them.", "The carriers' speed along a direction is only its part that way, and the figures that name no direction are of the mean.", "Branches are counted from the lowest at each wavevector.", "The phonons' mesh has 189 wavevectors, and a listed mode's share of the heat is that of all its equivalent wavevectors together. The modes nearest Γ also stand for the longer waves that the mesh misses, so their shares, and those of the lowest frequencies, depend on the mesh.", "Tunnelling between branches is in the conductivity, and is left out of the shares of the heat and of the medians.", "The grains' walls are taken to scatter every phonon. The values by axis within one grain have the bulk crystal's tunnelling.", "An element's sites are numbered in the order in which the structure lists them.", "The heat capacity and the diffusivity too are the vibrations' alone.", "Wavevectors q are in the reciprocal axes of the conventional cell.", "The remaining notes are on the crystal's structure and ground state.", "In our tests on oxides, the gap in r²SCAN with a U missed measured ones by 0.5 eV on average, and was about as often too wide as too narrow.", "r²SCAN+U can choose the wrong magnetic order, or give one to a crystal that really has none."], "caution": "The crystal's structure or ground state is in some doubt; see the notes after the results.", "values": {"conductivity_W_per_m_K": 15, "conductivity_by_axis_W_per_m_K": {"a": 17, "b": 8.7, "c": 20}, "isotopically_pure_conductivity_W_per_m_K": 16, "conductivity_in_100_nm_grains_W_per_m_K": 10, "conductivity_by_axis_within_one_100_nm_grain_W_per_m_K": {"a": 13, "b": 4.9, "c": 13}, "frequency_below_which_heat_is_carried_in_100_nm_grains_cm-1": {"50%": 153, "90%": 300}, "percent_of_heat_by_the_lowest_three_branches_in_100_nm_grains": 23, "lattice_thermal_diffusivity_mm2_per_s": 6.2, "isochoric_heat_capacity_MJ_per_m3_K": 2.48, "heat_carriers": {"median_free_path_nm": 29, "median_speed_km_per_s": 3.7, "median_lifetime_ps": 8.3, "percent_of_heat_capacity_that_carries_half_the_heat": 2.6}, "heat_carriers_along_the_best_direction": {"median_speed_km_per_s": 3.1, "median_lifetime_ps": 7.6, "percent_of_heat_capacity_that_carries_half_the_heat": 1.8}, "heat_carriers_along_the_worst_direction": {"median_speed_km_per_s": 2.8, "median_lifetime_ps": 14, "percent_of_heat_capacity_that_carries_half_the_heat": 0.28}, "frequency_below_which_heat_is_carried_cm-1": {"50%": 110, "90%": 291}, "percent_of_heat_by_frequency_cm-1": {"0 to 50": 10, "50 to 100": 36, "100 to 150": 14, "150 to 200": 14, "200 to 250": 8, "250 to 300": 10, "300 to 350": 4, "over 350": 3}, "percent_of_heat_by_branch": {"1": 10, "2": 17, "3": 9, "4": 4, "5": 10, "6": 3, "7 to 84": 48}, "modes_that_carry_the_most_heat": [{"branch": 3, "at": "q = (0, 0, 1/9)", "equivalent_wavevectors": 2, "frequency_cm-1": 52, "speed_km_per_s": 6.8, "lifetime_ps": 58, "percent_of_heat": 3.4}, {"branch": 2, "at": "q = (0, 1/3, 1/9)", "equivalent_wavevectors": 4, "frequency_cm-1": 51, "speed_km_per_s": 4.4, "lifetime_ps": 57, "percent_of_heat": 3.2}, {"branch": 5, "at": "q = (0, 1/3, 0)", "equivalent_wavevectors": 2, "frequency_cm-1": 70, "speed_km_per_s": 7.1, "lifetime_ps": 30, "percent_of_heat": 2.9}, {"branch": 2, "at": "q = (0, 0, 1/9)", "equivalent_wavevectors": 2, "frequency_cm-1": 30, "speed_km_per_s": 4.1, "lifetime_ps": 110, "percent_of_heat": 2.2}, {"branch": 2, "at": "q = (1/7, 1/3, 1/9)", "equivalent_wavevectors": 8, "frequency_cm-1": 62, "speed_km_per_s": 3.9, "lifetime_ps": 30, "percent_of_heat": 2.2}, {"branch": 3, "at": "q = (1/7, 0, 0)", "equivalent_wavevectors": 2, "frequency_cm-1": 54, "speed_km_per_s": 6.0, "lifetime_ps": 32, "percent_of_heat": 1.7}, {"branch": 5, "at": "q = (0, 1/3, 1/9)", "equivalent_wavevectors": 4, "frequency_cm-1": 80, "speed_km_per_s": 6.3, "lifetime_ps": 13, "percent_of_heat": 1.5}, {"branch": 2, "at": "q = (1/7, 1/3, 0)", "equivalent_wavevectors": 4, "frequency_cm-1": 52, "speed_km_per_s": 4.0, "lifetime_ps": 31, "percent_of_heat": 1.4}], "heat_capacity_weighted_anharmonic_linewidth_percent_of_frequency": 0.68, "cubic_forces_at_classical_thermal_displacements_percent_of_harmonic": 14, "four_phonon_percent_of_heat_carrying_phonons_scattering": 3, "tunnelling_percent_of_conductivity": 2}, "structure": {"origin_choice": 2, "cell": {"a": 5.88, "b": 11.648, "c": 5.133}, "sites": [["Sr", "2a", 0.25, 0.25, 0.1387], ["Sr", "2b", 0.25, 0.75, 0.4557], ["Cr", "4c", 0, 0, 0], ["Cr", "4e", 0.25, 0.0068, 0.5036], ["O", "4e", 0.25, 0.0915, 0.8346], ["O", "4e", 0.25, 0.5849, 0.1731], ["O", "8g", 0.003, 0.594, 0.6662]], "relaxed_in": "r²SCAN+U (U = 1 eV on Cr)", "starting_structure": "a measured one from the Crystallography Open Database"}, "ground_state": {"method": "r²SCAN+U", "program": "dft", "energy_above_hull_meV_per_atom": 0, "magnetic_order": "antiferromagnetic"}, "notes_on_the_results": {"notes": ["The forces are those of the antiferromagnetic state that was calculated, at 0 K. Its spins then have less symmetry than the crystal, so the fit averages the force constants over their domains, and misses the harmonic forces by 1.8%. Heat that the spins carry is left out, and so is their scattering of phonons. That scattering would lower the lattice's part, above all where the spins are disordered. In our test at 300 K, MnF₂, MnO and MnTe, and NiO and Fe₂O₃ with a U, came out at 0.7 to 1.4 times their measured conductivities, but Cr₂O₃ at 3.4 times.", "The conductivity would be 3% higher without four-phonon scattering, and 1% higher in the relaxation-time approximation.", "Our own correction for the longest sound waves, which phono3py's mesh samples poorly, gives 11% of the conductivity.", "Tunnelling isn't calculated again for the mean values without four-phonon scattering, with one isotope of each element and in grains, but is held at 0.33 W/(m K).", "By the fitted force constants, the lowest optical mode at Γ is 52 cm⁻¹, moving the atoms mostly along a, with 64% of its kinetic energy on Cr (33% on Cr1 and 31% on Cr2) and 36% on O (15% on O3 and 11% on O2); and the lowest mode of the waves that double the cell, at q = (0, 1/2, 0), is 32 cm⁻¹, moving the atoms mostly along a, with 46% of its kinetic energy on Cr (23% on Cr1 and 22% on Cr2), 27% on Sr (14% on Sr2 and 13% on Sr1) and 27% on O (13% on O3). Under 40 cm⁻¹ the fit can be off by tens of cm⁻¹, and can hide a weak instability.", "A separate calculation of its harmonic spectrum, by frozen waves, found no imaginary mode at its own wavevectors.", "The remaining notes are on the crystal's structure and ground state.", "In its magnetic order, a distortion shifts atoms by up to 0.04 Å, which is averaged out in the structure that is given."]}, "run_times": {"this_property": ["Drawing of randomly displaced supercells: 2 s on 4 vCPUs (AMD EPYC).", "r²SCAN+U single point, 54 runs (spin-polarised): from 12 s (84 atoms, 2 k-points) to 2.7 min (140 atoms, 6 k-points) on 16 vCPUs (AMD EPYC), summing to 44 min.", "PBEsol+U single point (28 atoms, 24 k-points, spin-polarised): 41 s on 4 vCPUs (AMD EPYC).", "PBEsol+U single point (28 atoms, 120 k-points, spin-polarised): 39 s on 16 vCPUs (AMD EPYC).", "PBEsol+U relaxation (28 atoms, 24 k-points, spin-polarised, 5 steps): 24 s on 16 vCPUs (AMD EPYC).", "PBEsol+U single point with band energies, 3 runs (28 atoms, 120 k-points, spin-polarised): from 38 s (bands at 29 k-points) to 85 s (bands at 77 k-points) on 16 vCPUs (AMD EPYC), summing to 2.9 min.", "PBEsol+U DFPT permittivity and Born charges with their ground state (28 atoms, 48 k-points, spin-polarised): 9.7 min on 16 vCPUs (AMD EPYC).", "phono3py and FourPhonon, phonon Boltzmann transport with three-phonon scattering and randomly sampled four-phonon processes, after a fit of force constants to given forces (28 atoms, 189 three-phonon q-points): 5.6 min on 16 vCPUs (AMD EPYC).", "Together these used 17 vCPU-hours."]}}